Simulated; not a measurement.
{"formula": "Ba2MnTiO6", "space_group": "Fm-3m", "property": "Bader charges", "method": {"name": "r²SCAN+U (U = 1.7 eV on Mn and 1.4 eV on Ti), with Bader's analysis of the density", "program": "our DFT code", "known_error": "In our tests on over 100 crystals, our DFT code's and VASP's mean charges of an element differed by 0.01 e in the median, and by about 0.3 e at most, in perchlorates, where our DFT code's match a calculation with all the electrons."}, "notes": ["A Bader charge is not an oxidation state: in a salt it's usually smaller, and in an alloy it also counts how the atoms share the space.", "Our own script averages the atoms' charges, and gives any maximum of the density on a bond between two like atoms of a non-metal or metalloid to those atoms.", "The remaining notes are on the crystal's structure and ground state.", "In our tests on oxides, the gap in r²SCAN with a U missed measured ones by 0.5 eV on average, and was about as often too wide as too narrow.", "r²SCAN+U can choose the wrong magnetic order, or give one to a crystal that really has none."], "caution": "The crystal's structure or ground state is in some doubt; see the notes after the results.", "values": {"mean_charges_e": {"Ba": 1.57, "Mn": 2.0, "Ti": 2.33, "O": -1.25}, "mean_basin_volumes_Å3": {"Ba": 19.6, "Mn": 6.9, "Ti": 7.0, "O": 11.7}}, "structure": {"cell": {"a": 7.899}, "sites": [["Ba", "8c", 0.25, 0.25, 0.25], ["Mn", "4a", 0, 0, 0], ["Ti", "4b", 0.5, 0.5, 0.5], ["O", "24e", 0.2471, 0, 0]], "relaxed_in": "r²SCAN+U (U = 1.7 eV on Mn and 1.4 eV on Ti)", "starting_structure": "a calculated one from the Alexandria database"}, "ground_state": {"method": "r²SCAN+U", "program": "our DFT code", "energy_above_hull_meV_per_atom": 64, "magnetic_order": "antiferromagnetic"}, "notes_on_the_results": {"notes": ["The remaining notes are on the crystal's structure and ground state.", "The crystal lies 64 meV per atom above another structure of this formula, one from our own calculations in space group R3m.", "In rougher runs, whose k-points may differ, another magnetic order lies only 1.7 meV per Mn above the one that is given, and has a gap in r²SCAN+U that is about 0.5 eV narrower."]}, "run_times": {"this_property": ["Our DFT code, r²SCAN+U single point with Bader charges (20 atoms, 256 k-points, spin-polarised): 26 s on 16 vCPUs (AMD EPYC)."]}}